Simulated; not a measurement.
{"formula": "NiPd3Se6", "space_group": "R3", "property": "electric field gradients and quadrupole couplings", "method": {"name": "r²SCAN", "program": "our DFT code", "known_error": "In our tests on 74 crystals, none a known magnet or with a U, 83 quadrupole couplings lay typically 10% from the measured ones, but small ones can be far off, and in four salts with nearly degenerate d orbitals Fe's Mössbauer splittings were mostly 1.6 to 3 times too large."}, "notes": ["The gradients are for atoms at rest. Vzz is the tensor's principal value of largest size. A coupling is the size of eQVzz/h, for the isotope's tabulated quadrupole moment Q (Stone, IAEA, INDC(NDS)-0833, 2021). A site's number counts its element's sites in the structure's order.", "The gradient at Ni is less sure than the known error says. In our repeats of gradients over 0.3 × 10²¹ V/m² that passed our other checks, our DFT code's and VASP's sizes differed by over a quarter at 17 of 48 sites of Ni and 12 of 44 of Ir, against 4% of all others.", "The gradients are those of the magnetic state, whose order, uneven filling of the orbitals or slight distortion can give a site a gradient or an asymmetry that the structure's symmetry forbids. Where it makes a site's atoms differ, the largest is given. An NQR line leaves out the hyperfine field of that order, which would split it.", "The remaining notes are on the crystal's structure and ground state.", "Without a U, r²SCAN can turn an insulating sulfide or selenide with moments into a metal, as r²SCAN did GaV₄S₈ in our tests, though most such metals had no gap in HSE06 either."], "caution": "Some of these results are doubtful; see the notes after them.", "values": {"sites": {"Ni": {"Vzz_1e21_V_per_m2": -0.28, "asymmetry": 0.17, "Vzz_axis": "at 58° to its shortest bond (to Se)", "isotope": "61Ni", "quadrupole_coupling_size_MHz": 1.11, "highest_NQR_line_MHz": 0.56}, "Pd1": {"Vzz_1e21_V_per_m2": null}, "Pd2": {"Vzz_1e21_V_per_m2": null}, "Pd3": {"Vzz_1e21_V_per_m2": null}, "Se1": {"Vzz_1e21_V_per_m2": -17.8, "asymmetry": 0.37}, "Se2": {"Vzz_1e21_V_per_m2": -18.7, "asymmetry": 0.15}}}, "structure": {"cell": {"a": 6.389, "c": 16.688}, "sites": [["Ni", "3a", 0, 0, 0], ["Pd", "3a", 0, 0, 0.1946], ["Pd", "3a", 0, 0, 0.499], ["Pd", "3a", 0, 0, 0.6928], ["Se", "9b", 0.0044, 0.7037, 0.093], ["Se", "9b", 0.0145, 0.3608, 0.2643]], "relaxed_in": "r²SCAN", "starting_structure": "a calculated one from the Alexandria database"}, "ground_state": {"method": "r²SCAN", "program": "our DFT code", "energy_above_hull_meV_per_atom": 60, "magnetic_order": "antiferromagnetic", "kind_of_order_is_decided_in_this_method": false}, "notes_on_the_results": {"notes": ["In 10²¹ V/m², Vzz comes out as −0.17 (asymmetry 0.28) at Pd1, −0.29 (asymmetry 0.43) at Pd2 and +0.04 (asymmetry 0.63) at Pd3. That isn't given as a value, since it's what is left of large parts that cancel, on which our codes have disagreed.", "At Ni, a coarser mesh of k-points changes the gradient by 14%.", "By Löwdin's projections, Ni's d orbitals hold 8.71 electrons, and dxy + dx²−y² − (dxz + dyz)/2 − dz² is −0.03, with z along the axis of Vzz. These counts move charge from anions to cations, so they compare only between sites with like neighbours, and to about 0.03 electron. A positive imbalance makes Vzz more positive, but uneven p orbitals, which aren't counted, often outweigh it.", "At Se1 and Se2, a coarser mesh of k-points may change the gradient by up to a quarter, or by 0.04 × 10²¹ V/m² where it is small.", "The remaining notes are on the crystal's structure and ground state.", "The magnetic order is undecided, since the lowest states are too close to rank with confidence. DFT often gives a metal weak moments that the real one lacks, so this one's may not be real."]}, "run_times": {"this_property": ["Our DFT code, r²SCAN single point with electric field gradients, 2 runs (20 atoms, spin-polarised): 7.6 min (256 k-points) and 52 min (500 k-points) on 16 vCPUs (AMD EPYC).", "Our DFT code, r²SCAN single point (20 atoms, 256 k-points, spin-polarised): 7.8 min on 16 vCPUs (AMD EPYC).", "Together these used 18 vCPU-hours."]}}